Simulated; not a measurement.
{"formula": "LiAgF2", "space_group": "C2/m", "property": "electric field gradients and quadrupole couplings", "method": {"name": "r²SCAN", "program": "dft", "known_error": "In our tests on 74 crystals, 83 quadrupole couplings of various elements lay typically 10% from the measured ones, and within 25% four times in five, though small ones can be far off."}, "notes": ["The gradients are for atoms at rest. Vzz is the tensor's principal value of largest size. A coupling is the size of eQVzz/h, for the isotope's tabulated quadrupole moment Q (Stone, IAEA, INDC(NDS)-0833, 2021).", "The remaining notes are on the crystal's structure and ground state.", "r²SCAN puts Cu's and Ag's filled d levels too high, so such a compound's gap is typically 1 to 2 eV too narrow, and can close."], "structure": {"cell": {"a": 5.1, "b": 2.966, "c": 5.986, "beta": 88.4}, "sites": [["Li", "2a", 0, 0, 0], ["Ag", "2d", 0, 0.5, 0.5], ["F", "4i", 0.3283, 0, 0.1804]], "relaxed_in": "r²SCAN", "starting_structure": "a calculated one from the Alexandria database"}, "values": {"sites": {"Li": {"Vzz_1e21_V_per_m2": 0.03, "asymmetry": 0.76, "Vzz_axis": "at 44° to its shortest bond (to F)", "isotope": "7Li", "quadrupole_coupling_size_MHz": 0.029, "highest_NQR_line_MHz": 0.016}, "Ag": {"Vzz_1e21_V_per_m2": -14.2, "asymmetry": 0.3}, "F": {"Vzz_1e21_V_per_m2": 7.86, "asymmetry": 0.06}}}, "ground_state": {"method": "r²SCAN", "program": "dft", "energy_above_hull_meV_per_atom": 22, "magnetic_order": "none"}, "run_times": {"this_property": ["r²SCAN single point with electric field gradients (4 atoms, 845 k-points): 4 s on 4 vCPUs (AMD EPYC)."]}}